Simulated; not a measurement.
{"formula": "Y2Sc4Ge3O2", "space_group": "I4/mmm", "property": "Bader charges", "method": {"name": "r²SCAN, with Bader's analysis of the density", "program": "our DFT code", "known_error": "In our tests on over 100 crystals, our DFT code's and VASP's mean charges of an element differed by 0.01 e in the median, and by about 0.3 e at most, in perchlorates, where our DFT code's match a calculation with all the electrons."}, "notes": ["A Bader charge is not an oxidation state: in a salt it's usually smaller, and in an alloy it also counts how the atoms share the space.", "Our own script averages the atoms' charges, and gives any maximum of the density on a bond between two like atoms of a non-metal or metalloid to those atoms.", "Electrons between the atoms, as in an electride, count as an atom's unless the density has a maximum there."], "caution": "The crystal's structure or ground state is in some doubt; see the notes after the results.", "structure": {"cell": {"a": 4.258, "c": 22.874}, "sites": [["Y", "4e", 0, 0, 0.3046], ["Sc", "8g", 0, 0.5, 0.0788], ["Ge", "2a", 0, 0, 0], ["Ge", "4e", 0, 0, 0.1713], ["O", "4e", 0, 0, 0.4096]], "relaxed_in": "r²SCAN", "starting_structure": "a calculated one from the Alexandria database"}, "values": {"mean_charges_e": {"Y": 1.71, "Sc": 1.57, "Ge": -2.23, "O": -1.49}, "mean_basin_volumes_Å3": {"Y": 16.8, "Sc": 11.1, "Ge": 34.4, "O": 13.1}}, "ground_state": {"method": "r²SCAN", "program": "our DFT code", "energy_above_hull_meV_per_atom": 9, "magnetic_order": "ferromagnetic", "kind_of_order_is_decided_in_this_method": false}, "repeats": [{"of": "Bader's analysis", "report": ["The program critic2 divided VASP's r²SCAN density of our DFT code's structure among the atoms by Bader's method.", "Bader charges, in e, as each element's mean: Y +1.70, Sc +1.55, Ge −2.21 and O −1.49.", "Where an element's atoms differ, their charges by site are: Ge1 −2.17 and Ge2 −2.23."]}], "notes_on_the_results": {"notes": ["The remaining notes are on the crystal's structure and ground state.", "The magnetic order is undecided, since no order with opposed spins was tried. DFT often gives a metal weak moments that the real one lacks, so this one's may not be real."]}, "run_times": {"this_property": ["Our DFT code, r²SCAN single point with Bader charges (11 atoms, 512 k-points, spin-polarised): 28 s on 16 vCPUs (AMD EPYC)."]}}